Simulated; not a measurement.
{"material": "Sn on β-Ga₂O₃(100)", "family": "contacts to zinc oxide and gallium oxide", "design": {"semiconductor": "beta-Ga2O3", "face": "(100)", "contact": "Sn"}, "name": "Sn on β-Ga₂O₃(100)", "semiconductor": "beta-Ga2O3", "semiconductor_face": "(100)", "contact": "Sn", "contact_structure": "white tin", "contact_space_group": "I4_1/amd", "spin": "none, so any magnetic order is left out", "terminating_element": null, "segregated_element": null, "method": "Periodic cells of alternating semiconductor and contact, each with two interfaces and its own orientation of the contact, which takes the strain. The learned potential PET-MAD chose each cell's endings and arrangement. The DFT code then relaxed all but the semiconductor's middle in r²SCAN (PAW, 480 eV). A barrier joins r²SCAN's Fermi level to the bulk's HSE06 band edges through the electrostatic potential in that middle. It and the interface energy are means of the cell's two interfaces. The interface energy is against the bulk semiconductor and the strained contact, whose strain energy is the learned potential's, at the chemical potentials given, which are in the middle of any range that is left free, and against the pure element for any added atoms. That with no reservoir has each cell at the potentials that favour it least, of those that the two crystals allow. A relaxation has settled once its forces are under 0.12 eV/Å and the next step promises under 0.03 eV, or once they are under 0.35 eV/Å and two steps have gained under 0.03 eV.", "check_against_measurements": {"summary": "This method failed its comparison with measurements on such contacts. Against published electron barriers of 28 contacts on ZnO and β-Ga₂O₃, it was 0.57 eV off (root mean square), and 0.28 eV too low on average. The difference between two contacts was 0.75 eV off, which is worse than the 0.25 eV of predicting none, as it makes barriers vary with the metal far more than measured ones do. Compounds and interface energies are unchecked. That comparison came before the search was made to favour stoichiometric faces, and a rerun of most of its cases was still worse than predicting none. The calculated gaps of ZnO and β-Ga₂O₃ are only 2.50 and 4.19 eV, against a measured 3.35 (as quoted in Allen's thesis, University of Canterbury, 2008) and 4.88 (as quoted by Mock et al., Physical Review B 96, 245205, 2017), so hole barriers are probably too low. So these values are this method's, and aren't known to be a real contact's.", "properties": {}}, "notes": ["every interface is clean and at 0 K; the search lets the outer 3 to 4 Å of each crystal mix, which for a reactive metal can take up most or all of the contact, as that may be only 11 Å thick", "the search is short and can miss the lowest arrangement, and the barriers have no image lowering or band bending", "the k-mesh is shifted to leave out the zone's centre, so states at a band's very edge aren't sampled; a negative barrier means that the Fermi level lies in the band, and its size is rough", "in choosing the cells, any more or less O than a stoichiometric face has was priced at whichever end of the semiconductor's range of chemical potentials favours it least"], "caution": "Some of these results are doubtful; see the notes after them.", "electron_barrier_eV": 0.72, "hole_barrier_eV": 3.47, "hse06_band_gap_eV": 4.19, "interface_energy_J_per_m2": 1.03, "interface_energy_with_no_reservoir_J_per_m2": 1.04, "values_are": "means over the cells", "cells_without_a_result": 0, "barrier_standard_error_eV": 0.15, "barrier_standard_error_is": "from these cells' scatter", "chemical_potentials_against_the_elements_eV": {"Ga": -2.61, "O": -1.74, "Sn": 0.0}, "cells": [{"contact_face": "(100)", "contact_strains_percent": [-1.3, -4.6], "area_angstrom2": 35.3, "formula": "Ga32O48Sn20", "electron_barrier_eV": 0.3, "hole_barrier_eV": 3.89, "interface_energy_J_per_m2": 1.03, "k_mesh": [6, 4, 1], "largest_force_eV_per_angstrom": 0.098, "relaxation_settled": true, "thickest_mixed_layer_angstrom": 0.0, "contact_atoms": 20, "contact_atoms_over_3.6_angstrom_from_the_semiconductors": 12, "structure_from_the_learned_potential": {"lattice_angstrom": [[0.0, 5.808, 0.0], [-6.077, 0.0, 0.0], [-1.507, -4.361, 39.755]], "species": ["Sn", "Sn", "Sn", "Sn", "O", "O", "O", "O", "Ga", "Ga", "Ga", "Ga", "O", "O", "O", "O", "Ga", "Ga", "Ga", "Ga", "O", "O", "O", "O", "O", "O", "O", "O", "Ga", "Ga", "Ga", "Ga", "O", "O", "O", "O", "Ga", "Ga", "Ga", "Ga", "O", "O", "O", "O", "O", "O", "O", "O", "Ga", "Ga", "Ga", "Ga", "O", "O", "O", "O", "Ga", "Ga", "Ga", "Ga", "O", "O", "O", "O", "O", "O", "O", "O", "Ga", "Ga", "Ga", "Ga", "O", "O", "O", "O", "Ga", "Ga", "Ga", "Ga", "O", "O", "O", "O", "Sn", "Sn", "Sn", "Sn", "Sn", "Sn", "Sn", "Sn", "Sn", "Sn", "Sn", "Sn", "Sn", "Sn", "Sn", "Sn"], "cartesian_positions_angstrom": [[-1.454, 1.471, -13.962], [-4.492, 1.471, -13.962], [-4.631, 4.377, -13.992], [-1.592, 4.377, -13.991], [-1.516, 1.673, -11.038], [-4.554, 1.673, -11.038], [-4.56, 4.207, -11.01], [-1.522, 4.207, -11.01], [-0.0, 2.94, -10.734], [-3.039, 2.94, -10.734], [-4.556, 0.042, -10.085], [-1.517, 0.042, -10.084], [0.002, 0.059, -9.056], [-3.037, 0.059, -9.056], [0.0, 2.907, -8.861], [-3.038, 2.908, -8.861], [-4.557, 2.943, -7.81], [-1.519, 2.943, -7.81], [0.0, 5.768, -7.055], [-3.038, 5.768, -7.055], [-4.556, 4.569, -7.008], [-1.518, 4.569, -7.007], [-4.557, 1.344, -6.898], [-1.518, 1.344, -6.898], [-3.037, 0.156, -5.07], [0.001, 0.156, -5.07], [-3.038, 2.77, -4.931], [0.0, 2.77, -4.931], [-1.519, 1.561, -4.864], [-4.557, 1.561, -4.864], [-3.038, 4.38, -4.054], [0.0, 4.38, -4.054], [-1.519, 4.423, -3.02], [-4.557, 4.423, -3.02], [-1.519, 1.426, -2.931], [-4.557, 1.426, -2.931], [0.0, 1.469, -1.897], [-3.038, 1.469, -1.897], [-1.519, 4.288, -1.087], [-4.557, 4.288, -1.087], [0.0, 3.079, -1.02], [-3.038, 3.079, -1.02], [0.0, 5.69, -0.913], [-3.038, 5.69, -0.913], [-1.519, 4.504, 0.913], [-4.557, 4.504, 0.913], [-1.519, 1.308, 1.02], [-4.557, 1.308, 1.02], [0.0, 0.099, 1.087], [-3.038, 0.099, 1.087], [-1.519, 2.918, 1.897], [-4.557, 2.918, 1.897], [0.0, 2.961, 2.931], [-3.038, 2.961, 2.931], [0.0, 5.772, 3.02], [-3.038, 5.772, 3.02], [-4.557, 0.006, 4.054], [-1.519, 0.006, 4.054], [0.0, 2.826, 4.864], [-3.038, 2.826, 4.864], [-4.557, 1.616, 4.931], [-1.519, 1.616, 4.931], [-4.557, 4.231, 5.072], [-1.519, 4.231, 5.072], [-0.0, 3.044, 6.9], [-3.039, 3.044, 6.9], [-3.04, 5.625, 7.012], [-0.002, 5.626, 7.012], [-4.559, 4.428, 7.056], [-1.521, 4.428, 7.056], [-3.038, 1.445, 7.812], [-6.076, 1.445, 7.813], [-4.557, 1.477, 8.863], [-1.519, 1.477, 8.863], [-4.559, 4.322, 9.058], [-1.521, 4.322, 9.058], [-3.04, 4.344, 10.088], [-0.002, 4.344, 10.089], [-4.559, 1.448, 10.738], [-1.521, 1.448, 10.738], [-6.079, 0.178, 11.013], [-3.04, 0.178, 11.013], [-0.0, 2.713, 11.043], [-3.039, 2.714, 11.043], [-3.11, 0.005, 13.971], [-0.072, 0.005, 13.971], [-2.976, 2.911, 13.965], [-6.014, 2.912, 13.965], [-4.939, 2.912, 16.871], [-1.9, 2.912, 16.871], [-1.113, 0.009, 16.869], [-4.151, 0.009, 16.87], [-6.434, 0.007, 19.87], [-3.396, 0.007, 19.87], [-2.652, 2.912, 19.878], [-5.69, 2.912, 19.877], [-1.909, 2.914, 22.884], [-4.947, 2.914, 22.884], [-4.143, 0.01, 22.871], [-1.104, 0.01, 22.871]]}, "structure_relaxed_in_r2scan": {"lattice_angstrom": [[0.0, 5.808, 0.0], [-6.077, 0.0, 0.0], [-1.461, -4.359, 39.692]], "species": ["Sn", "Sn", "Sn", "Sn", "O", "O", "O", "O", "Ga", "Ga", "Ga", "Ga", "O", "O", "O", "O", "Ga", "Ga", "Ga", "Ga", "O", "O", "O", "O", "O", "O", "O", "O", "Ga", "Ga", "Ga", "Ga", "O", "O", "O", "O", "Ga", "Ga", "Ga", "Ga", "O", "O", "O", "O", "O", "O", "O", "O", "Ga", "Ga", "Ga", "Ga", "O", "O", "O", "O", "Ga", "Ga", "Ga", "Ga", "O", "O", "O", "O", "O", "O", "O", "O", "Ga", "Ga", "Ga", "Ga", "O", "O", "O", "O", "Ga", "Ga", "Ga", "Ga", "O", "O", "O", "O", "Sn", "Sn", "Sn", "Sn", "Sn", "Sn", "Sn", "Sn", "Sn", "Sn", "Sn", "Sn", "Sn", "Sn", "Sn", "Sn"], "cartesian_positions_angstrom": [[-1.551, 1.474, -14.158], [-4.59, 1.474, -14.158], [-4.508, 4.366, -14.156], [-1.47, 4.366, -14.156], [-1.518, 1.682, -10.97], [-4.557, 1.682, -10.97], [-4.558, 4.207, -10.949], [-1.52, 4.207, -10.949], [0.0, 2.943, -10.725], [-3.038, 2.943, -10.725], [-4.557, 0.046, -10.07], [-1.519, 0.046, -10.07], [0.0, 0.059, -9.008], [-3.038, 0.059, -9.008], [0.0, 2.917, -8.822], [-3.038, 2.917, -8.822], [-4.557, 2.949, -7.802], [-1.519, 2.949, -7.802], [0.0, 5.764, -7.058], [-3.038, 5.764, -7.058], [-4.557, 4.562, -6.947], [-1.519, 4.562, -6.947], [-4.557, 1.345, -6.862], [-1.519, 1.345, -6.862], [-3.038, 0.165, -5.034], [-0.0, 0.165, -5.034], [-3.038, 2.77, -4.931], [0.0, 2.77, -4.931], [-1.519, 1.561, -4.864], [-4.557, 1.561, -4.864], [-3.038, 4.38, -4.054], [0.0, 4.38, -4.054], [-1.519, 4.423, -3.02], [-4.557, 4.423, -3.02], [-1.519, 1.426, -2.931], [-4.557, 1.426, -2.931], [0.0, 1.469, -1.897], [-3.038, 1.469, -1.897], [-1.519, 4.288, -1.087], [-4.557, 4.288, -1.087], [0.0, 3.079, -1.02], [-3.038, 3.079, -1.02], [0.0, 5.69, -0.913], [-3.038, 5.69, -0.913], [-1.519, 4.504, 0.913], [-4.557, 4.504, 0.913], [-1.519, 1.308, 1.02], [-4.557, 1.308, 1.02], [0.0, 0.099, 1.087], [-3.038, 0.099, 1.087], [-1.519, 2.918, 1.897], [-4.557, 2.918, 1.897], [0.0, 2.961, 2.931], [-3.038, 2.961, 2.931], [0.0, 5.772, 3.02], [-3.038, 5.772, 3.02], [-4.557, 0.006, 4.054], [-1.519, 0.006, 4.054], [0.0, 2.826, 4.864], [-3.038, 2.826, 4.864], [-4.557, 1.616, 4.931], [-1.519, 1.616, 4.931], [-4.558, 4.222, 5.035], [-1.519, 4.222, 5.035], [-0.001, 3.04, 6.863], [-3.039, 3.04, 6.863], [-3.04, 5.631, 6.947], [-0.001, 5.631, 6.947], [-4.559, 4.43, 7.059], [-1.52, 4.43, 7.059], [-3.04, 1.437, 7.803], [-6.078, 1.437, 7.803], [-4.559, 1.469, 8.822], [-1.52, 1.469, 8.822], [-4.559, 4.327, 9.009], [-1.52, 4.327, 9.009], [-3.04, 4.339, 10.071], [-0.001, 4.339, 10.071], [-4.558, 1.443, 10.726], [-1.52, 1.443, 10.726], [-6.078, 0.179, 10.95], [-3.04, 0.179, 10.95], [-0.0, 2.703, 10.972], [-3.039, 2.703, 10.972], [-2.992, 0.014, 14.157], [0.046, 0.014, 14.157], [-3.081, 2.907, 14.17], [-6.12, 2.907, 14.17], [-4.664, 2.917, 16.974], [-1.626, 2.917, 16.974], [-1.398, 0.005, 16.967], [-4.436, 0.005, 16.967], [-6.188, 0.01, 19.846], [-3.15, 0.01, 19.846], [-2.899, 2.914, 19.85], [-5.938, 2.914, 19.85], [-1.633, 2.912, 22.723], [-4.671, 2.912, 22.723], [-4.444, 0.016, 22.727], [-1.406, 0.016, 22.727]]}}, {"contact_face": "(110)", "contact_strains_percent": [4.4, 2.0], "area_angstrom2": 70.6, "formula": "Ga64O96Sn35", "electron_barrier_eV": 0.88, "hole_barrier_eV": 3.31, "interface_energy_J_per_m2": 1.01, "rough_electron_barriers_at_the_semiconductors_upper_and_lower_faces_from_the_field_in_its_middle_eV": [0.98, 0.78], "k_mesh": [4, 4, 1], "largest_force_eV_per_angstrom": 0.061, "relaxation_settled": true, "thickest_mixed_layer_angstrom": 0.0, "contact_atoms": 35, "contact_atoms_over_3.6_angstrom_from_the_semiconductors": 31, "structure_from_the_learned_potential": {"lattice_angstrom": [[3.038, 5.808, 0.0], [-9.115, 5.808, 0.0], [1.401, 0.505, 41.1]], "species": ["Sn", "Sn", "Sn", "Sn", "Sn", "Sn", "Sn", "Sn", "O", "O", "O", "O", "O", "O", "O", "O", "Ga", "Ga", "Ga", "Ga", "Ga", "Ga", "Ga", "Ga", "O", "O", "O", "O", "O", "O", "O", "O", "Ga", "Ga", "Ga", "Ga", "Ga", "Ga", "Ga", "Ga", "O", "O", "O", "O", "O", "O", "O", "O", "O", "O", "O", "O", "O", "O", "O", "O", "Ga", "Ga", "Ga", "Ga", "Ga", "Ga", "Ga", "Ga", "O", "O", "O", "O", "O", "O", "O", "O", "Ga", "Ga", "Ga", "Ga", "Ga", "Ga", "Ga", "Ga", "O", "O", "O", "O", "O", "O", "O", "O", "O", "O", "O", "O", "O", "O", "O", "O", "Ga", "Ga", "Ga", "Ga", "Ga", "Ga", "Ga", "Ga", "O", "O", "O", "O", "O", "O", "O", "O", "Ga", "Ga", "Ga", "Ga", "Ga", "Ga", "Ga", "Ga", "O", "O", "O", "O", "O", "O", "O", "O", "O", "O", "O", "O", "O", "O", "O", "O", "Ga", "Ga", "Ga", "Ga", "Ga", "Ga", "Ga", "Ga", "O", "O", "O", "O", "O", "O", "O", "O", "Ga", "Ga", "Ga", "Ga", "Ga", "Ga", "Ga", "Ga", "O", "O", "O", "O", "O", "O", "O", "O", "Sn", "Sn", "Sn", "Sn", "Sn", "Sn", "Sn", "Sn", "Sn", "Sn", "Sn", "Sn", "Sn", "Sn", "Sn", "Sn", "Sn", "Sn", "Sn", "Sn", "Sn", "Sn", "Sn", "Sn", "Sn", "Sn", "Sn"], "cartesian_positions_angstrom": [[-5.262, 6.067, -16.408], [2.044, 4.389, -15.702], [-2.192, 2.863, -15.753], [-1.965, 8.539, -15.009], [-7.969, 6.227, -15.039], [0.158, 2.928, -13.988], [-2.891, 5.792, -14.633], [-5.542, 5.137, -13.376], [-4.559, 7.477, -11.007], [-7.574, 7.477, -11.015], [-1.528, 1.679, -11.001], [-1.522, 7.507, -11.008], [-4.542, 10.004, -11.004], [-4.574, 4.234, -11.038], [-1.542, 4.212, -10.994], [1.538, 4.203, -10.984], [0.002, 2.944, -10.764], [-3.051, 8.715, -10.694], [-6.08, 8.746, -10.706], [-3.026, 2.929, -10.715], [-7.593, 5.847, -10.088], [1.525, 5.849, -10.087], [-4.557, 5.86, -10.052], [-1.516, 5.854, -10.094], [-6.08, 5.852, -9.03], [0.008, 0.052, -9.044], [-0.001, 5.875, -9.049], [-3.03, 5.87, -9.037], [0.001, 2.912, -8.862], [-3.036, 8.722, -8.823], [-6.066, 8.711, -8.828], [-3.048, 2.93, -8.837], [1.513, 2.946, -7.814], [-1.513, 2.946, -7.817], [-4.557, 8.756, -7.783], [-4.555, 2.947, -7.784], [3.038, 5.768, -7.064], [-6.077, 5.769, -7.051], [0.0, 5.764, -7.067], [-3.035, 5.762, -7.053], [1.519, 4.565, -6.986], [-1.517, 4.561, -6.982], [-4.556, 4.567, -6.967], [-4.556, 10.375, -6.965], [-7.597, 7.157, -6.883], [-1.52, 1.347, -6.888], [-1.517, 7.151, -6.878], [-4.553, 7.152, -6.876], [-3.036, 5.966, -5.053], [0.002, 5.965, -5.062], [-6.077, 5.968, -5.053], [-0.002, 0.157, -5.061], [-3.038, 8.578, -4.931], [-3.038, 2.77, -4.931], [-6.076, 8.578, -4.931], [0.0, 2.77, -4.931], [-1.519, 7.369, -4.864], [-1.519, 1.561, -4.864], [-4.557, 7.369, -4.864], [-7.596, 7.369, -4.864], [-3.038, 4.38, -4.054], [0.0, 4.38, -4.054], [-6.076, 4.38, -4.054], [-6.076, 10.188, -4.054], [-1.519, 4.423, -3.02], [1.519, 4.423, -3.02], [-4.557, 4.423, -3.02], [-4.557, 10.231, -3.02], [-1.519, 7.234, -2.931], [-1.519, 1.426, -2.931], [-4.557, 7.234, -2.931], [-7.596, 7.234, -2.931], [0.0, 7.276, -1.897], [0.0, 1.469, -1.897], [-3.038, 7.276, -1.897], [-6.076, 7.276, -1.897], [-1.519, 4.288, -1.087], [1.519, 4.288, -1.087], [-4.557, 4.288, -1.087], [-4.557, 10.096, -1.087], [0.0, 3.079, -1.02], [-6.076, 8.886, -1.02], [-3.038, 3.079, -1.02], [-3.038, 8.886, -1.02], [0.0, 5.69, -0.913], [-6.076, 11.498, -0.913], [-3.038, 5.69, -0.913], [-6.076, 5.69, -0.913], [-1.519, 4.504, 0.913], [1.519, 4.504, 0.913], [-4.557, 4.504, 0.913], [-4.557, 10.312, 0.913], [-1.519, 7.116, 1.02], [-1.519, 1.308, 1.02], [-4.557, 7.116, 1.02], [-7.596, 7.116, 1.02], [0.0, 5.907, 1.087], [0.0, 0.099, 1.087], [-3.038, 5.907, 1.087], [-6.076, 5.907, 1.087], [-1.519, 2.918, 1.897], [1.519, 2.918, 1.897], [-4.557, 2.918, 1.897], [-4.557, 8.726, 1.897], [0.0, 2.961, 2.931], [-6.076, 8.769, 2.931], [-3.038, 2.961, 2.931], [-3.038, 8.769, 2.931], [0.0, 5.772, 3.02], [-6.076, 11.58, 3.02], [-3.038, 5.772, 3.02], [-6.076, 5.772, 3.02], [1.519, 5.814, 4.054], [-7.596, 5.814, 4.054], [-1.519, 5.814, 4.054], [-4.557, 5.814, 4.054], [0.0, 2.826, 4.864], [-6.076, 8.634, 4.864], [-3.038, 2.826, 4.864], [-3.038, 8.634, 4.864], [-7.596, 7.424, 4.931], [-4.557, 7.424, 4.931], [-1.519, 1.616, 4.931], [-1.519, 7.424, 4.931], [1.519, 4.229, 5.058], [-4.557, 10.037, 5.058], [-1.519, 4.229, 5.056], [-4.558, 4.229, 5.057], [-3.039, 3.043, 6.878], [0.004, 3.046, 6.878], [-6.073, 8.85, 6.882], [-3.04, 8.848, 6.882], [-6.074, 11.435, 6.974], [0.001, 5.622, 6.973], [-3.042, 5.626, 6.977], [-6.077, 5.629, 6.982], [1.522, 4.429, 7.061], [-1.522, 4.43, 7.057], [-4.557, 10.237, 7.066], [-4.562, 4.429, 7.062], [0.003, 1.442, 7.793], [0.004, 7.247, 7.789], [-3.039, 7.247, 7.801], [-6.074, 7.25, 7.804], [-7.597, 7.286, 8.833], [-1.517, 1.472, 8.826], [-1.513, 7.278, 8.825], [-4.556, 7.278, 8.839], [1.524, 4.329, 9.04], [-1.52, 4.321, 9.031], [-4.562, 10.132, 9.048], [-4.559, 4.322, 9.041], [0.0, 4.345, 10.073], [-6.078, 10.151, 10.099], [-3.038, 4.337, 10.079], [-6.078, 4.334, 10.09], [-7.597, 7.253, 10.715], [-1.521, 1.436, 10.704], [-1.52, 7.249, 10.705], [-4.555, 7.257, 10.726], [-0.003, 5.985, 10.988], [-0.002, 0.188, 10.995], [-6.083, 5.982, 10.992], [-3.027, 5.977, 10.988], [-0.007, 2.716, 11.02], [-6.087, 8.511, 11.017], [-3.031, 8.505, 11.008], [-3.032, 2.706, 11.021], [-1.42, 3.951, 13.586], [-4.831, 6.832, 13.922], [-3.84, 4.328, 15.156], [-0.741, 1.359, 14.646], [-3.303, 8.739, 15.479], [-7.152, 7.21, 15.588], [0.163, 5.435, 15.533], [1.896, 3.802, 17.3], [-1.214, 7.375, 17.295], [-7.448, 4.888, 17.35], [-1.488, 2.887, 17.115], [-4.198, 6.293, 17.36], [-2.171, 4.908, 19.272], [-5.297, 8.273, 19.474], [0.83, 5.92, 19.38], [-5.338, 3.692, 19.29], [0.72, 1.526, 19.205], [3.28, 4.91, 21.329], [-2.704, 2.525, 21.304], [-5.857, 5.855, 21.285], [0.252, 3.592, 21.469], [-2.761, 7.057, 21.392], [-0.727, 5.687, 23.451], [-4.149, 9.168, 23.409], [-0.951, 0.929, 23.521], [-4.306, 4.051, 23.307], [2.14, 1.961, 23.22]]}, "structure_relaxed_in_r2scan": {"lattice_angstrom": [[3.038, 5.808, 0.0], [-9.115, 5.808, 0.0], [1.355, 0.507, 41.249]], "species": ["Sn", "Sn", "Sn", "Sn", "Sn", "Sn", "Sn", "Sn", "O", "O", "O", "O", "O", "O", "O", "O", "Ga", "Ga", "Ga", "Ga", "Ga", "Ga", "Ga", "Ga", "O", "O", "O", "O", "O", "O", "O", "O", "Ga", "Ga", "Ga", "Ga", "Ga", "Ga", "Ga", "Ga", "O", "O", "O", "O", "O", "O", "O", "O", "O", "O", "O", "O", "O", "O", "O", "O", "Ga", "Ga", "Ga", "Ga", "Ga", "Ga", "Ga", "Ga", "O", "O", "O", "O", "O", "O", "O", "O", "Ga", "Ga", "Ga", "Ga", "Ga", "Ga", "Ga", "Ga", "O", "O", "O", "O", "O", "O", "O", "O", "O", "O", "O", "O", "O", "O", "O", "O", "Ga", "Ga", "Ga", "Ga", "Ga", "Ga", "Ga", "Ga", "O", "O", "O", "O", "O", "O", "O", "O", "Ga", "Ga", "Ga", "Ga", "Ga", "Ga", "Ga", "Ga", "O", "O", "O", "O", "O", "O", "O", "O", "O", "O", "O", "O", "O", "O", "O", "O", "Ga", "Ga", "Ga", "Ga", "Ga", "Ga", "Ga", "Ga", "O", "O", "O", "O", "O", "O", "O", "O", "Ga", "Ga", "Ga", "Ga", "Ga", "Ga", "Ga", "Ga", "O", "O", "O", "O", "O", "O", "O", "O", "Sn", "Sn", "Sn", "Sn", "Sn", "Sn", "Sn", "Sn", "Sn", "Sn", "Sn", "Sn", "Sn", "Sn", "Sn", "Sn", "Sn", "Sn", "Sn", "Sn", "Sn", "Sn", "Sn", "Sn", "Sn", "Sn", "Sn"], "cartesian_positions_angstrom": [[-5.275, 6.112, -16.571], [1.947, 4.398, -15.48], [-2.273, 2.938, -15.486], [-2.076, 8.637, -14.822], [-8.033, 6.295, -15.153], [0.113, 2.842, -13.83], [-3.074, 5.839, -14.655], [-5.735, 5.368, -13.449], [-4.546, 7.488, -10.958], [-7.55, 7.475, -10.966], [-1.551, 1.671, -10.975], [-1.526, 7.498, -10.972], [-4.543, 10.0, -10.945], [-4.565, 4.208, -10.956], [-1.557, 4.214, -10.96], [1.562, 4.208, -10.946], [0.003, 2.943, -10.837], [-3.038, 8.73, -10.677], [-6.068, 8.748, -10.686], [-3.035, 2.931, -10.698], [-7.586, 5.847, -10.066], [1.524, 5.85, -10.073], [-4.554, 5.854, -10.05], [-1.521, 5.851, -10.078], [-6.071, 5.854, -8.999], [0.008, 0.056, -9.015], [-0.002, 5.869, -9.022], [-3.034, 5.872, -9.005], [0.001, 2.916, -8.89], [-3.036, 8.727, -8.791], [-6.064, 8.717, -8.801], [-3.046, 2.922, -8.81], [1.499, 2.946, -7.831], [-1.497, 2.946, -7.834], [-4.557, 8.76, -7.769], [-4.552, 2.95, -7.773], [3.034, 5.766, -7.059], [-6.078, 5.77, -7.048], [0.003, 5.762, -7.064], [-3.03, 5.756, -7.05], [1.515, 4.56, -6.972], [-1.51, 4.556, -6.967], [-4.556, 4.568, -6.939], [-4.558, 10.38, -6.939], [-7.603, 7.16, -6.871], [-1.514, 1.35, -6.877], [-1.517, 7.147, -6.86], [-4.555, 7.149, -6.856], [-3.033, 5.969, -5.037], [0.005, 5.97, -5.043], [-6.079, 5.973, -5.036], [-0.004, 0.162, -5.04], [-3.038, 8.578, -4.931], [-3.038, 2.77, -4.931], [-6.076, 8.578, -4.931], [0.0, 2.77, -4.931], [-1.519, 7.369, -4.864], [-1.519, 1.561, -4.864], [-4.557, 7.369, -4.864], [-7.596, 7.369, -4.864], [-3.038, 4.38, -4.054], [0.0, 4.38, -4.054], [-6.076, 4.38, -4.054], [-6.076, 10.188, -4.054], [-1.519, 4.423, -3.02], [1.519, 4.423, -3.02], [-4.557, 4.423, -3.02], [-4.557, 10.231, -3.02], [-1.519, 7.234, -2.931], [-1.519, 1.426, -2.931], [-4.557, 7.234, -2.931], [-7.596, 7.234, -2.931], [0.0, 7.276, -1.897], [0.0, 1.469, -1.897], [-3.038, 7.276, -1.897], [-6.076, 7.276, -1.897], [-1.519, 4.288, -1.087], [1.519, 4.288, -1.087], [-4.557, 4.288, -1.087], [-4.557, 10.096, -1.087], [0.0, 3.079, -1.02], [-6.076, 8.886, -1.02], [-3.038, 3.079, -1.02], [-3.038, 8.886, -1.02], [0.0, 5.69, -0.913], [-6.076, 11.498, -0.913], [-3.038, 5.69, -0.913], [-6.076, 5.69, -0.913], [-1.519, 4.504, 0.913], [1.519, 4.504, 0.913], [-4.557, 4.504, 0.913], [-4.557, 10.312, 0.913], [-1.519, 7.116, 1.02], [-1.519, 1.308, 1.02], [-4.557, 7.116, 1.02], [-7.596, 7.116, 1.02], [0.0, 5.907, 1.087], [0.0, 0.099, 1.087], [-3.038, 5.907, 1.087], [-6.076, 5.907, 1.087], [-1.519, 2.918, 1.897], [1.519, 2.918, 1.897], [-4.557, 2.918, 1.897], [-4.557, 8.726, 1.897], [0.0, 2.961, 2.931], [-6.076, 8.769, 2.931], [-3.038, 2.961, 2.931], [-3.038, 8.769, 2.931], [0.0, 5.772, 3.02], [-6.076, 11.58, 3.02], [-3.038, 5.772, 3.02], [-6.076, 5.772, 3.02], [1.519, 5.814, 4.054], [-7.596, 5.814, 4.054], [-1.519, 5.814, 4.054], [-4.557, 5.814, 4.054], [0.0, 2.826, 4.864], [-6.076, 8.634, 4.864], [-3.038, 2.826, 4.864], [-3.038, 8.634, 4.864], [-7.596, 7.424, 4.931], [-4.557, 7.424, 4.931], [-1.519, 1.616, 4.931], [-1.519, 7.424, 4.931], [1.523, 4.221, 5.034], [-4.553, 10.032, 5.039], [-1.522, 4.225, 5.036], [-4.56, 4.224, 5.039], [-3.036, 3.047, 6.858], [-0.002, 3.045, 6.857], [-6.07, 8.846, 6.867], [-3.042, 8.848, 6.869], [-6.076, 11.436, 6.942], [0.003, 5.631, 6.936], [-3.042, 5.638, 6.957], [-6.07, 5.634, 6.963], [1.521, 4.428, 7.051], [-1.52, 4.438, 7.052], [-4.554, 10.24, 7.056], [-4.557, 4.432, 7.059], [-0.004, 1.438, 7.781], [0.006, 7.246, 7.78], [-3.051, 7.249, 7.819], [-6.058, 7.249, 7.818], [-7.602, 7.286, 8.799], [-1.519, 1.473, 8.812], [-1.509, 7.279, 8.803], [-4.554, 7.278, 8.868], [1.515, 4.339, 9.002], [-1.514, 4.323, 9.003], [-4.56, 10.133, 9.008], [-4.55, 4.329, 9.013], [0.002, 4.348, 10.064], [-6.081, 10.156, 10.061], [-3.03, 4.34, 10.067], [-6.076, 4.341, 10.063], [-7.601, 7.261, 10.685], [-1.52, 1.446, 10.711], [-1.51, 7.257, 10.691], [-4.552, 7.266, 10.798], [0.001, 5.992, 10.95], [0.001, 0.191, 10.934], [-6.114, 5.982, 10.939], [-2.997, 5.979, 10.948], [-0.001, 2.712, 10.967], [-6.112, 8.528, 10.958], [-3.002, 8.52, 10.965], [-3.031, 2.704, 10.976], [-1.312, 4.126, 14.059], [-4.788, 6.958, 13.684], [-3.966, 4.566, 15.1], [-0.803, 1.222, 14.127], [-3.178, 8.584, 15.52], [-7.239, 7.136, 15.196], [0.355, 5.638, 16.021], [2.143, 3.552, 16.995], [-1.124, 7.617, 17.631], [-7.471, 4.947, 17.084], [-1.336, 2.922, 16.853], [-3.909, 6.198, 17.531], [-2.178, 4.697, 19.366], [-5.626, 7.968, 19.278], [0.435, 6.206, 19.789], [-6.105, 3.716, 19.477], [0.333, 1.475, 19.116], [3.619, 4.764, 21.277], [-2.525, 2.729, 21.797], [-5.543, 5.892, 21.433], [0.842, 3.592, 21.303], [-2.172, 6.994, 21.445], [-0.635, 5.3, 23.474], [-4.394, 9.278, 23.662], [-1.213, 1.035, 24.015], [-4.572, 3.964, 23.626], [1.592, 1.454, 23.202]]}}, {"contact_face": "(110)", "contact_strains_percent": [6.5, -6.3], "area_angstrom2": 52.9, "formula": "Ga48O72Sn28", "electron_barrier_eV": 0.96, "hole_barrier_eV": 3.22, "interface_energy_J_per_m2": 1.03, "k_mesh": [4, 4, 1], "largest_force_eV_per_angstrom": 0.091, "relaxation_settled": true, "thickest_mixed_layer_angstrom": 0.0, "contact_atoms": 28, "contact_atoms_over_3.6_angstrom_from_the_semiconductors": 24, "structure_from_the_learned_potential": {"lattice_angstrom": [[3.038, 5.808, 0.0], [-6.077, 5.808, 0.0], [-1.206, 0.905, 42.138]], "species": ["Sn", "Sn", "Sn", "Sn", "Sn", "Sn", "O", "O", "O", "O", "O", "O", "Ga", "Ga", "Ga", "Ga", "Ga", "Ga", "O", "O", "O", "O", "O", "O", "Ga", "Ga", "Ga", "Ga", "Ga", "Ga", "O", "O", "O", "O", "O", "O", "O", "O", "O", "O", "O", "O", "Ga", "Ga", "Ga", "Ga", "Ga", "Ga", "O", "O", "O", "O", "O", "O", "Ga", "Ga", "Ga", "Ga", "Ga", "Ga", "O", "O", "O", "O", "O", "O", "O", "O", "O", "O", "O", "O", "Ga", "Ga", "Ga", "Ga", "Ga", "Ga", "O", "O", "O", "O", "O", "O", "Ga", "Ga", "Ga", "Ga", "Ga", "Ga", "O", "O", "O", "O", "O", "O", "O", "O", "O", "O", "O", "O", "Ga", "Ga", "Ga", "Ga", "Ga", "Ga", "O", "O", "O", "O", "O", "O", "Ga", "Ga", "Ga", "Ga", "Ga", "Ga", "O", "O", "O", "O", "O", "O", "Sn", "Sn", "Sn", "Sn", "Sn", "Sn", "Sn", "Sn", "Sn", "Sn", "Sn", "Sn", "Sn", "Sn", "Sn", "Sn", "Sn", "Sn", "Sn", "Sn", "Sn", "Sn"], "cartesian_positions_angstrom": [[-5.107, 6.707, -16.083], [-0.467, 6.823, -16.057], [-1.409, 4.102, -15.621], [-2.834, 9.753, -15.551], [0.896, 3.043, -14.115], [-0.511, 8.86, -13.972], [-1.513, 1.682, -11.005], [-1.531, 7.492, -10.993], [-4.552, 7.495, -10.997], [1.523, 4.208, -10.979], [-1.53, 10.018, -10.978], [-1.516, 4.207, -10.984], [-3.037, 2.94, -10.726], [-0.002, 2.943, -10.71], [-3.04, 8.752, -10.688], [1.521, 5.858, -10.084], [-1.52, 5.85, -10.084], [-4.558, 5.856, -10.079], [0.001, 5.868, -9.036], [-3.038, 5.866, -9.033], [-0.0, 0.062, -9.031], [-3.037, 2.914, -8.833], [0.001, 2.914, -8.823], [-3.039, 8.723, -8.81], [-1.521, 2.948, -7.798], [-1.512, 8.757, -7.792], [1.516, 2.949, -7.786], [-0.0, 5.767, -7.063], [-3.037, 5.766, -7.062], [-3.038, 11.573, -7.062], [-4.555, 4.568, -6.962], [-1.519, 4.567, -6.966], [1.518, 4.569, -6.96], [1.519, 7.154, -6.874], [-1.516, 7.153, -6.874], [-4.559, 7.151, -6.872], [-3.037, 5.967, -5.051], [-0.0, 0.159, -5.052], [0.0, 5.967, -5.05], [-3.038, 8.578, -4.931], [0.0, 2.77, -4.931], [0.0, 8.578, -4.931], [-1.519, 7.369, -4.864], [-4.557, 7.369, -4.864], [-1.519, 1.561, -4.864], [-3.038, 4.38, -4.054], [-3.038, 10.188, -4.054], [0.0, 4.38, -4.054], [-1.519, 4.423, -3.02], [-4.557, 4.423, -3.02], [1.519, 4.423, -3.02], [-1.519, 7.234, -2.931], [-4.557, 7.234, -2.931], [1.519, 7.234, -2.931], [0.0, 7.276, -1.897], [-3.038, 7.276, -1.897], [0.0, 1.469, -1.897], [-1.519, 4.288, -1.087], [-1.519, 10.096, -1.087], [1.519, 4.288, -1.087], [0.0, 3.079, -1.02], [-3.038, 3.079, -1.02], [-3.038, 8.886, -1.02], [0.0, 5.69, -0.913], [-3.038, 5.69, -0.913], [-3.038, 11.498, -0.913], [-1.519, 4.504, 0.913], [-4.557, 4.504, 0.913], [1.519, 4.504, 0.913], [-1.519, 7.116, 1.02], [-4.557, 7.116, 1.02], [1.519, 7.116, 1.02], [0.0, 5.907, 1.087], [-3.038, 5.907, 1.087], [0.0, 0.099, 1.087], [-1.519, 2.918, 1.897], [-1.519, 8.726, 1.897], [1.519, 2.918, 1.897], [0.0, 2.961, 2.931], [-3.038, 2.961, 2.931], [-3.038, 8.769, 2.931], [0.0, 5.772, 3.02], [-3.038, 5.772, 3.02], [-3.038, 11.58, 3.02], [1.519, 5.814, 4.054], [-1.519, 5.814, 4.054], [-4.557, 5.814, 4.054], [0.0, 2.826, 4.864], [0.0, 8.634, 4.864], [-3.038, 8.634, 4.864], [-4.557, 7.424, 4.931], [-1.519, 1.616, 4.931], [-1.519, 7.424, 4.931], [1.518, 4.228, 5.052], [-1.519, 4.228, 5.052], [-1.519, 10.036, 5.052], [-0.0, 3.041, 6.875], [-3.037, 8.85, 6.874], [-3.037, 3.038, 6.877], [-3.04, 11.433, 6.966], [-3.037, 5.625, 6.966], [-0.001, 5.626, 6.97], [1.517, 4.429, 7.061], [-1.52, 4.426, 7.063], [-4.558, 4.428, 7.06], [-0.002, 1.438, 7.792], [-3.032, 7.246, 7.789], [0.003, 7.246, 7.8], [1.522, 7.278, 8.832], [-4.555, 7.278, 8.813], [-1.518, 7.277, 8.828], [-1.52, 4.325, 9.037], [1.518, 4.328, 9.033], [-1.519, 10.131, 9.032], [0.001, 4.346, 10.085], [-3.038, 10.148, 10.079], [-3.04, 4.337, 10.086], [1.516, 7.256, 10.722], [-4.556, 7.254, 10.691], [-1.518, 7.252, 10.717], [0.001, 5.987, 10.988], [0.011, 0.178, 10.98], [-3.044, 5.987, 10.979], [0.008, 2.703, 10.995], [-0.004, 8.512, 11.008], [-3.045, 8.51, 10.996], [-2.199, 7.126, 14.078], [-0.798, 1.285, 13.977], [0.086, 6.075, 15.615], [-4.534, 6.214, 15.526], [-2.271, 9.256, 16.063], [-0.834, 3.342, 16.043], [1.613, 4.448, 17.738], [0.367, 1.386, 18.093], [-1.204, 7.161, 18.065], [-2.938, 4.474, 17.757], [1.116, 8.136, 19.836], [-0.147, 4.974, 20.174], [-1.691, 10.752, 20.17], [-3.405, 8.124, 19.88], [0.882, 2.935, 22.245], [2.217, 6.116, 21.949], [-2.367, 6.085, 21.944], [-0.591, 8.727, 22.284], [0.421, 6.581, 24.365], [-1.317, 3.906, 24.073], [-2.886, 9.669, 24.018], [-4.131, 6.6, 24.38]]}, "structure_relaxed_in_r2scan": {"lattice_angstrom": [[3.038, 5.808, 0.0], [-6.077, 5.808, 0.0], [-1.296, 0.822, 42.027]], "species": ["Sn", "Sn", "Sn", "Sn", "Sn", "Sn", "O", "O", "O", "O", "O", "O", "Ga", "Ga", "Ga", "Ga", "Ga", "Ga", "O", "O", "O", "O", "O", "O", "Ga", "Ga", "Ga", "Ga", "Ga", "Ga", "O", "O", "O", "O", "O", "O", "O", "O", "O", "O", "O", "O", "Ga", "Ga", "Ga", "Ga", "Ga", "Ga", "O", "O", "O", "O", "O", "O", "Ga", "Ga", "Ga", "Ga", "Ga", "Ga", "O", "O", "O", "O", "O", "O", "O", "O", "O", "O", "O", "O", "Ga", "Ga", "Ga", "Ga", "Ga", "Ga", "O", "O", "O", "O", "O", "O", "Ga", "Ga", "Ga", "Ga", "Ga", "Ga", "O", "O", "O", "O", "O", "O", "O", "O", "O", "O", "O", "O", "Ga", "Ga", "Ga", "Ga", "Ga", "Ga", "O", "O", "O", "O", "O", "O", "Ga", "Ga", "Ga", "Ga", "Ga", "Ga", "O", "O", "O", "O", "O", "O", "Sn", "Sn", "Sn", "Sn", "Sn", "Sn", "Sn", "Sn", "Sn", "Sn", "Sn", "Sn", "Sn", "Sn", "Sn", "Sn", "Sn", "Sn", "Sn", "Sn", "Sn", "Sn"], "cartesian_positions_angstrom": [[-5.077, 6.649, -15.913], [-0.397, 6.745, -15.868], [-1.534, 4.136, -15.584], [-2.842, 9.739, -15.397], [0.813, 3.044, -14.082], [-0.497, 8.783, -13.878], [-1.508, 1.68, -10.974], [-1.539, 7.49, -10.964], [-4.55, 7.491, -10.966], [1.528, 4.208, -10.942], [-1.538, 10.016, -10.941], [-1.51, 4.208, -10.951], [-3.036, 2.939, -10.753], [0.002, 2.942, -10.717], [-3.041, 8.75, -10.683], [1.522, 5.858, -10.07], [-1.521, 5.851, -10.07], [-4.559, 5.855, -10.066], [0.0, 5.869, -9.014], [-3.04, 5.864, -9.009], [-0.0, 0.063, -9.006], [-3.039, 2.918, -8.84], [0.003, 2.918, -8.819], [-3.041, 8.726, -8.798], [-1.524, 2.95, -7.811], [-1.508, 8.758, -7.801], [1.513, 2.953, -7.785], [-0.002, 5.768, -7.057], [-3.038, 5.766, -7.055], [-3.038, 11.573, -7.053], [-4.555, 4.565, -6.954], [-1.521, 4.566, -6.961], [1.517, 4.571, -6.948], [1.517, 7.157, -6.869], [-1.516, 7.153, -6.868], [-4.56, 7.153, -6.863], [-3.036, 5.972, -5.035], [-0.001, 0.164, -5.035], [-0.001, 5.972, -5.035], [-3.038, 8.578, -4.931], [0.0, 2.77, -4.931], [0.0, 8.578, -4.931], [-1.519, 7.369, -4.864], [-4.557, 7.369, -4.864], [-1.519, 1.561, -4.864], [-3.038, 4.38, -4.054], [-3.038, 10.188, -4.054], [0.0, 4.38, -4.054], [-1.519, 4.423, -3.02], [-4.557, 4.423, -3.02], [1.519, 4.423, -3.02], [-1.519, 7.234, -2.931], [-4.557, 7.234, -2.931], [1.519, 7.234, -2.931], [0.0, 7.276, -1.897], [-3.038, 7.276, -1.897], [0.0, 1.469, -1.897], [-1.519, 4.288, -1.087], [-1.519, 10.096, -1.087], [1.519, 4.288, -1.087], [0.0, 3.079, -1.02], [-3.038, 3.079, -1.02], [-3.038, 8.886, -1.02], [0.0, 5.69, -0.913], [-3.038, 5.69, -0.913], [-3.038, 11.498, -0.913], [-1.519, 4.504, 0.913], [-4.557, 4.504, 0.913], [1.519, 4.504, 0.913], [-1.519, 7.116, 1.02], [-4.557, 7.116, 1.02], [1.519, 7.116, 1.02], [0.0, 5.907, 1.087], [-3.038, 5.907, 1.087], [0.0, 0.099, 1.087], [-1.519, 2.918, 1.897], [-1.519, 8.726, 1.897], [1.519, 2.918, 1.897], [0.0, 2.961, 2.931], [-3.038, 2.961, 2.931], [-3.038, 8.769, 2.931], [0.0, 5.772, 3.02], [-3.038, 5.772, 3.02], [-3.038, 11.58, 3.02], [1.519, 5.814, 4.054], [-1.519, 5.814, 4.054], [-4.557, 5.814, 4.054], [0.0, 2.826, 4.864], [0.0, 8.634, 4.864], [-3.038, 8.634, 4.864], [-4.557, 7.424, 4.931], [-1.519, 1.616, 4.931], [-1.519, 7.424, 4.931], [1.519, 4.224, 5.041], [-1.518, 4.223, 5.039], [-1.518, 10.032, 5.04], [-0.002, 3.047, 6.865], [-3.034, 8.857, 6.861], [-3.036, 3.044, 6.868], [-3.039, 11.441, 6.951], [-3.033, 5.631, 6.952], [0.002, 5.636, 6.961], [1.52, 4.435, 7.059], [-1.516, 4.432, 7.061], [-4.554, 4.435, 7.058], [-0.007, 1.441, 7.797], [-3.028, 7.25, 7.789], [0.004, 7.251, 7.814], [1.523, 7.283, 8.835], [-4.553, 7.282, 8.798], [-1.52, 7.282, 8.827], [-1.516, 4.329, 9.019], [1.523, 4.332, 9.013], [-1.514, 10.135, 9.011], [0.006, 4.348, 10.074], [-3.034, 10.149, 10.068], [-3.037, 4.341, 10.075], [1.521, 7.258, 10.745], [-4.552, 7.256, 10.683], [-1.515, 7.255, 10.732], [0.001, 5.988, 10.96], [0.02, 0.18, 10.944], [-3.047, 5.992, 10.947], [0.02, 2.709, 10.966], [-0.001, 8.519, 10.981], [-3.044, 8.513, 10.969], [-2.102, 7.149, 14.068], [-0.806, 1.415, 13.911], [0.223, 6.07, 15.618], [-4.516, 6.25, 15.399], [-2.283, 9.345, 15.914], [-0.893, 3.453, 15.904], [1.689, 4.352, 17.798], [0.337, 1.436, 17.918], [-1.258, 7.199, 17.908], [-2.968, 4.294, 17.793], [1.099, 8.034, 19.857], [-0.234, 5.042, 20.033], [-1.787, 10.832, 20.026], [-3.453, 7.966, 19.912], [0.867, 3.051, 22.143], [2.244, 6.003, 22.029], [-2.333, 5.982, 22.02], [-0.622, 8.802, 22.188], [0.373, 6.727, 24.26], [-1.318, 3.83, 24.165], [-2.91, 9.579, 24.111], [-4.263, 6.657, 24.246]]}}, {"contact_face": "(211)", "contact_strains_percent": [3.5, -6.0], "area_angstrom2": 52.9, "formula": "Ga48O72Sn20", "electron_barrier_eV": 0.74, "hole_barrier_eV": 3.44, "interface_energy_J_per_m2": 1.06, "k_mesh": [4, 4, 1], "largest_force_eV_per_angstrom": 0.106, "relaxation_settled": true, "thickest_mixed_layer_angstrom": 0.0, "contact_atoms": 20, "contact_atoms_over_3.6_angstrom_from_the_semiconductors": 16, "structure_from_the_learned_potential": {"lattice_angstrom": [[-3.038, 5.808, 0.0], [-6.077, -5.808, 0.0], [0.864, 1.98, 36.176]], "species": ["Sn", "Sn", "Sn", "Sn", "O", "O", "O", "O", "O", "O", "Ga", "Ga", "Ga", "Ga", "Ga", "Ga", "O", "O", "O", "O", "O", "O", "Ga", "Ga", "Ga", "Ga", "Ga", "Ga", "O", "O", "O", "O", "O", "O", "O", "O", "O", "O", "O", "O", "Ga", "Ga", "Ga", "Ga", "Ga", "Ga", "O", "O", "O", "O", "O", "O", "Ga", "Ga", "Ga", "Ga", "Ga", "Ga", "O", "O", "O", "O", "O", "O", "O", "O", "O", "O", "O", "O", "Ga", "Ga", "Ga", "Ga", "Ga", "Ga", "O", "O", "O", "O", "O", "O", "Ga", "Ga", "Ga", "Ga", "Ga", "Ga", "O", "O", "O", "O", "O", "O", "O", "O", "O", "O", "O", "O", "Ga", "Ga", "Ga", "Ga", "Ga", "Ga", "O", "O", "O", "O", "O", "O", "Ga", "Ga", "Ga", "Ga", "Ga", "Ga", "O", "O", "O", "O", "O", "O", "Sn", "Sn", "Sn", "Sn", "Sn", "Sn", "Sn", "Sn", "Sn", "Sn", "Sn", "Sn", "Sn", "Sn", "Sn", "Sn"], "cartesian_positions_angstrom": [[-3.67, -0.402, -13.837], [-6.66, -3.328, -13.962], [-3.528, 3.08, -14.264], [-6.597, 0.218, -14.236], [-4.553, -4.122, -11.004], [-4.562, 1.677, -11.014], [-1.523, 1.673, -11.018], [-4.545, -1.59, -11.012], [-7.599, -1.601, -10.988], [-4.568, 4.203, -10.989], [-3.044, 2.944, -10.723], [-3.037, -2.873, -10.705], [-6.074, -2.863, -10.724], [-4.556, 0.048, -10.078], [-7.596, 0.046, -10.083], [-1.521, 0.04, -10.083], [-3.038, 0.058, -9.037], [-6.078, -5.746, -9.042], [-6.076, 0.057, -9.039], [-3.04, 2.909, -8.838], [-3.039, -2.897, -8.827], [-6.073, -2.891, -8.839], [-4.555, 2.947, -7.795], [-7.595, -2.861, -7.804], [-4.56, -2.861, -7.794], [-3.038, -0.041, -7.058], [-3.04, 5.768, -7.061], [-6.078, -0.043, -7.059], [-1.518, -1.239, -6.977], [-7.598, -1.24, -6.981], [-4.558, -1.239, -6.973], [-4.558, 1.344, -6.882], [-1.518, 1.347, -6.884], [-7.597, 1.343, -6.882], [-6.076, -5.651, -5.059], [-6.076, 0.157, -5.058], [-3.037, 0.157, -5.058], [-6.076, -3.038, -4.931], [-6.076, 2.77, -4.931], [-3.038, 2.77, -4.931], [-4.557, -4.247, -4.864], [-4.557, 1.561, -4.864], [-1.519, 1.561, -4.864], [-3.038, 4.38, -4.054], [-6.076, -1.428, -4.054], [-3.038, -1.428, -4.054], [-7.596, -1.385, -3.02], [-4.557, -1.385, -3.02], [-1.519, -1.385, -3.02], [-7.596, 1.426, -2.931], [-4.557, 1.426, -2.931], [-1.519, 1.426, -2.931], [-6.076, 1.469, -1.897], [-3.038, 1.469, -1.897], [-6.076, -4.339, -1.897], [-7.596, -1.52, -1.087], [-4.557, -1.52, -1.087], [-4.557, 4.288, -1.087], [-6.076, -2.729, -1.02], [-3.038, -2.729, -1.02], [-3.038, 3.079, -1.02], [-6.076, -0.118, -0.913], [-3.038, -0.118, -0.913], [-3.038, 5.69, -0.913], [-7.596, -1.303, 0.913], [-4.557, -1.303, 0.913], [-1.519, -1.303, 0.913], [-7.596, 1.308, 1.02], [-4.557, 1.308, 1.02], [-1.519, 1.308, 1.02], [-6.076, 0.099, 1.087], [-3.038, 0.099, 1.087], [-6.076, -5.709, 1.087], [-7.596, -2.89, 1.897], [-4.557, -2.89, 1.897], [-4.557, 2.918, 1.897], [-6.076, -2.847, 2.931], [-3.038, -2.847, 2.931], [-3.038, 2.961, 2.931], [-6.076, -0.036, 3.02], [-3.038, -0.036, 3.02], [-3.038, 5.772, 3.02], [-4.557, 0.006, 4.054], [-1.519, 0.006, 4.054], [-7.596, 0.006, 4.054], [-6.076, -2.982, 4.864], [-6.076, 2.826, 4.864], [-3.038, 2.826, 4.864], [-4.557, -4.192, 4.931], [-4.557, 1.616, 4.931], [-1.519, 1.616, 4.931], [-4.557, -1.578, 5.061], [-4.558, 4.229, 5.06], [-7.597, -1.578, 5.059], [-3.038, -2.764, 6.883], [-3.038, 3.042, 6.884], [-6.076, -2.766, 6.883], [-6.077, -0.181, 6.979], [-3.04, -0.181, 6.984], [-3.04, 5.626, 6.98], [-4.56, -1.379, 7.06], [-7.597, -1.379, 7.058], [-1.522, -1.379, 7.059], [-6.074, 1.441, 7.797], [-3.034, 1.442, 7.804], [-6.078, -4.367, 7.797], [-4.557, 1.474, 8.835], [-7.595, 1.473, 8.83], [-1.515, 1.47, 8.841], [-4.562, -1.484, 9.043], [-4.559, 4.33, 9.041], [-7.597, -1.482, 9.04], [-3.04, 4.342, 10.082], [-3.04, -1.462, 10.083], [-6.08, -1.467, 10.088], [-4.557, 1.443, 10.718], [-7.597, 1.453, 10.709], [-1.521, 1.448, 10.728], [-6.067, -5.635, 11.013], [-3.037, 0.182, 10.989], [-6.084, 0.182, 10.989], [-6.082, 2.71, 11.015], [-3.044, 2.711, 11.013], [-6.079, -3.105, 11.015], [-5.294, -1.616, 14.231], [-2.225, 1.305, 14.251], [-8.255, -1.015, 13.854], [-5.203, 1.887, 14.031], [-4.166, 0.119, 16.404], [-7.227, -2.715, 16.381], [-1.682, -1.395, 15.466], [-4.792, -4.332, 15.429], [-5.792, 2.399, 17.541], [-8.82, -0.493, 17.575], [-2.13, 1.058, 18.623], [-5.173, -1.878, 18.665], [-3.153, -0.912, 20.734], [-6.253, -3.866, 20.758], [-3.751, 3.279, 19.808], [-6.784, 0.41, 19.801]]}, "structure_relaxed_in_r2scan": {"lattice_angstrom": [[-3.038, 5.808, 0.0], [-6.077, -5.808, 0.0], [0.271, 2.486, 36.466]], "species": ["Sn", "Sn", "Sn", "Sn", "O", "O", "O", "O", "O", "O", "Ga", "Ga", "Ga", "Ga", "Ga", "Ga", "O", "O", "O", "O", "O", "O", "Ga", "Ga", "Ga", "Ga", "Ga", "Ga", "O", "O", "O", "O", "O", "O", "O", "O", "O", "O", "O", "O", "Ga", "Ga", "Ga", "Ga", "Ga", "Ga", "O", "O", "O", "O", "O", "O", "Ga", "Ga", "Ga", "Ga", "Ga", "Ga", "O", "O", "O", "O", "O", "O", "O", "O", "O", "O", "O", "O", "Ga", "Ga", "Ga", "Ga", "Ga", "Ga", "O", "O", "O", "O", "O", "O", "Ga", "Ga", "Ga", "Ga", "Ga", "Ga", "O", "O", "O", "O", "O", "O", "O", "O", "O", "O", "O", "O", "Ga", "Ga", "Ga", "Ga", "Ga", "Ga", "O", "O", "O", "O", "O", "O", "Ga", "Ga", "Ga", "Ga", "Ga", "Ga", "O", "O", "O", "O", "O", "O", "Sn", "Sn", "Sn", "Sn", "Sn", "Sn", "Sn", "Sn", "Sn", "Sn", "Sn", "Sn", "Sn", "Sn", "Sn", "Sn"], "cartesian_positions_angstrom": [[-3.265, -0.079, -13.848], [-6.203, -3.027, -13.908], [-3.078, 3.07, -14.497], [-6.195, 0.206, -14.468], [-4.547, -4.13, -10.97], [-4.567, 1.688, -10.96], [-1.542, 1.67, -10.961], [-4.546, -1.597, -10.944], [-7.617, -1.598, -10.94], [-4.567, 4.196, -10.951], [-3.044, 2.94, -10.707], [-3.044, -2.872, -10.694], [-6.083, -2.865, -10.764], [-4.561, 0.048, -10.064], [-7.603, 0.045, -10.067], [-1.528, 0.035, -10.068], [-3.044, 0.054, -9.005], [-6.085, -5.751, -9.011], [-6.081, 0.06, -9.011], [-3.05, 2.914, -8.812], [-3.04, -2.892, -8.804], [-6.08, -2.892, -8.847], [-4.562, 2.949, -7.782], [-7.593, -2.861, -7.814], [-4.573, -2.86, -7.806], [-3.043, -0.046, -7.053], [-3.042, 5.764, -7.056], [-6.083, -0.046, -7.056], [-1.523, -1.242, -6.942], [-7.599, -1.247, -6.958], [-4.565, -1.247, -6.951], [-4.56, 1.341, -6.859], [-1.52, 1.348, -6.866], [-7.602, 1.345, -6.866], [-6.078, -5.645, -5.037], [-6.082, 0.163, -5.038], [-3.041, 0.163, -5.037], [-6.076, -3.038, -4.931], [-6.076, 2.77, -4.931], [-3.038, 2.77, -4.931], [-4.557, -4.247, -4.864], [-4.557, 1.561, -4.864], [-1.519, 1.561, -4.864], [-3.038, 4.38, -4.054], [-6.076, -1.428, -4.054], [-3.038, -1.428, -4.054], [-7.596, -1.385, -3.02], [-4.557, -1.385, -3.02], [-1.519, -1.385, -3.02], [-7.596, 1.426, -2.931], [-4.557, 1.426, -2.931], [-1.519, 1.426, -2.931], [-6.076, 1.469, -1.897], [-3.038, 1.469, -1.897], [-6.076, -4.339, -1.897], [-7.596, -1.52, -1.087], [-4.557, -1.52, -1.087], [-4.557, 4.288, -1.087], [-6.076, -2.729, -1.02], [-3.038, -2.729, -1.02], [-3.038, 3.079, -1.02], [-6.076, -0.118, -0.913], [-3.038, -0.118, -0.913], [-3.038, 5.69, -0.913], [-7.596, -1.303, 0.913], [-4.557, -1.303, 0.913], [-1.519, -1.303, 0.913], [-7.596, 1.308, 1.02], [-4.557, 1.308, 1.02], [-1.519, 1.308, 1.02], [-6.076, 0.099, 1.087], [-3.038, 0.099, 1.087], [-6.076, -5.709, 1.087], [-7.596, -2.89, 1.897], [-4.557, -2.89, 1.897], [-4.557, 2.918, 1.897], [-6.076, -2.847, 2.931], [-3.038, -2.847, 2.931], [-3.038, 2.961, 2.931], [-6.076, -0.036, 3.02], [-3.038, -0.036, 3.02], [-3.038, 5.772, 3.02], [-4.557, 0.006, 4.054], [-1.519, 0.006, 4.054], [-7.596, 0.006, 4.054], [-6.076, -2.982, 4.864], [-6.076, 2.826, 4.864], [-3.038, 2.826, 4.864], [-4.557, -4.192, 4.931], [-4.557, 1.616, 4.931], [-1.519, 1.616, 4.931], [-4.558, -1.585, 5.037], [-4.563, 4.223, 5.036], [-7.599, -1.585, 5.036], [-3.038, -2.77, 6.867], [-3.045, 3.036, 6.865], [-6.08, -2.765, 6.858], [-6.077, -0.176, 6.954], [-3.046, -0.177, 6.957], [-3.045, 5.624, 6.941], [-4.56, -1.378, 7.056], [-7.6, -1.378, 7.051], [-1.526, -1.381, 7.055], [-6.07, 1.436, 7.81], [-3.054, 1.436, 7.813], [-6.085, -4.374, 7.777], [-4.563, 1.466, 8.851], [-7.608, 1.465, 8.802], [-1.519, 1.464, 8.809], [-4.564, -1.486, 9.01], [-4.562, 4.321, 9.01], [-7.604, -1.489, 9.0], [-3.042, 4.333, 10.062], [-3.044, -1.473, 10.068], [-6.086, -1.48, 10.06], [-4.566, 1.432, 10.772], [-7.607, 1.439, 10.691], [-1.518, 1.433, 10.702], [-6.077, -5.639, 10.951], [-3.023, 0.175, 10.938], [-6.112, 0.164, 10.935], [-6.107, 2.702, 10.966], [-3.024, 2.698, 10.962], [-6.08, -3.115, 10.962], [-4.833, -1.789, 14.583], [-1.826, 1.113, 14.602], [-7.736, -1.528, 13.776], [-4.749, 1.429, 13.865], [-3.957, 0.264, 16.74], [-6.983, -2.578, 16.676], [-1.182, -1.748, 15.309], [-4.296, -4.67, 15.317], [-5.717, 2.658, 17.568], [-8.774, -0.281, 17.672], [-2.027, 1.333, 18.823], [-5.103, -1.669, 18.899], [-3.34, -0.255, 21.091], [-6.442, -3.21, 21.185], [-3.884, 3.629, 19.813], [-6.849, 0.75, 19.775]]}}], "notes_on_the_results": {"notes": ["at electron barriers under 0.31 eV the Fermi level is inside r²SCAN's own conduction band, whose electrons may hold the barrier up", "in cell 4 the thin contact has sheared, changed its structure or lost its order, as most atoms in its middle have left its crystal's sites, and the interface energy includes what that gained", "the valence edge is the highest level on the k-mesh, without spin–orbit coupling, so the gap and the hole barrier may be a little over this method's converged values"]}, "run_times": ["structure search with the learned potential PET-MAD, 7 runs (100 to 195 atoms): 514 to 1,271 s each on 16 vCPUs (AMD EPYC).", "r²SCAN relaxation, 4 runs (100 to 195 atoms): 86 to 917 s each on 16 vCPUs (Intel Xeon).", "r²SCAN single point (100 atoms): 237 s on 16 vCPUs (AMD EPYC).", "r²SCAN single point, 3 runs (140 to 195 atoms): 155 to 483 s each on 16 vCPUs (AMD EPYC, Intel Xeon)."]}